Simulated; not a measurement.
{"formula": "C4H5O3F3", "space_group": "P-1", "property": "band gap", "method": {"name": "HSE06, without phonons or spin–orbit coupling, but for the values that name the coupling", "program": "dft", "known_error": "In our tests on crystals of molecules or rare-gas atoms, HSE06's gap was 2 to 4.6 eV narrower than our G₀W₀'s and 3.8 narrower than one measured band gap, though 0.3 above one edge of absorption."}, "notes": ["HSE06's band edges were sought on its k-mesh, at points where the ground state's bands lie at or near their edges, and where its own levels pointed to a narrower gap. So a place that symmetry doesn't fix is usually taken from those bands, and is only rough.", "Coordinates of k are in the reciprocal axes of the conventional cell."], "structure": {"cell": {"a": 5.794, "b": 5.874, "c": 9.326, "alpha": 95.69, "beta": 92.08, "gamma": 116.98}, "sites": [["C", "2i", 0.0562, 0.1794, 0.3593], ["C", "2i", 0.165, 0.7206, 0.8405], ["C", "2i", 0.2112, 0.8824, 0.714], ["C", "2i", 0.374, 0.1666, 0.7684], ["H", "2i", 0.2371, 0.6325, 0.5635], ["H", "2i", 0.278, 0.2291, 0.8497], ["H", "2i", 0.3544, 0.1265, 0.3317], ["H", "2i", 0.4004, 0.2769, 0.6777], ["H", "2i", 0.4375, 0.8014, 0.1845], ["O", "2i", 0.1428, 0.3172, 0.4747], ["O", "2i", 0.1755, 0.0727, 0.2844], ["O", "2i", 0.3482, 0.805, 0.6151], ["F", "2i", 0.0159, 0.4692, 0.7919], ["F", "2i", 0.0476, 0.7865, 0.9456], ["F", "2i", 0.3911, 0.745, 0.8997]], "relaxed_in": "r²SCAN+rVV10", "starting_structure": "a measured one from the Crystallography Open Database"}, "values": {"band_gap_eV": 6.8, "gap_type": "indirect", "valence_top_at": "zone-boundary point k = (0.5, −0.5, 0.5)", "conduction_bottom_at": "near k = (0.05, −0.26, 0.4)", "least_direct_gap_eV": 6.9, "least_direct_gap_at": "zone-boundary point k = (0.5, −0.5, 0.5)", "band_gap_with_spin_orbit_eV": 6.8}, "ground_state": {"method": "r²SCAN+rVV10", "program": "dft", "energy_above_hull_meV_per_atom": 188, "band_gap_eV": 5.43, "magnetic_order": "none"}, "notes_on_the_results": {"notes": ["Spin–orbit coupling doesn't change the gap in r²SCAN on this structure, and so is taken not to change HSE06's.", "The remaining notes are on the crystal's structure and ground state.", "Its volume ends 6% smaller than in the measured structure from which it began. The calculation leaves out thermal and zero-point expansion."]}, "run_times": {"this_property": ["HSE06 single point with band energies (30 atoms, 18 k-points, bands at 7 k-points): 11 s on 16 vCPUs (AMD EPYC).", "r²SCAN single point, 2 runs (30 atoms): 5 s (40 k-points) and 24 s (144 k-points) on 16 vCPUs (Intel Xeon).", "r²SCAN single point with band energies, 3 runs (30 atoms, 40 k-points): from 8 s (bands at 67 k-points) to 15 s (bands at 145 k-points) on 16 vCPUs (Intel Xeon), summing to 35 s.", "r²SCAN+SOC single point with band energies (30 atoms, 40 k-points, with a search for the band edges over many further k-points): 9 s on 16 vCPUs (AMD EPYC).", "Together these used 22 vCPU-minutes.", "Of these, the runs added for a study of the band edges with spin–orbit coupling (methods run: r²SCAN, r²SCAN+SOC) used 19 vCPU-minutes.", "A calculation may also rest on runs that weren't added for it."]}}